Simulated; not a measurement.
{"formula": "NdAgPb", "space_group": "P6_3mc", "property": "plasma frequency and Fermi velocity", "method": {"name": "r²SCAN", "program": "Our DFT code and BoltzTraP2 26.3.1", "known_error": "In our tests on 28 metals, its plasma frequencies missed the measured ones by 13% in the median and were mostly too high, most of all in the magnets Fe and FeSn, at 1.7 and 2.6 times the measured."}, "notes": ["BoltzTraP2 interpolated the bands from 280 irreducible k-points. The sums over the Fermi surface are at 300 K, without spin–orbit coupling. The plasma frequency is Drude's, unscreened. All electrons are taken to have one mean free path λ, which isn't calculated. Correlations that make electrons heavier are left out.", "The remaining notes are on the crystal's structure and ground state.", "Nd is calculated as trivalent, with its 4f electrons held in the core, so their moment and levels are left out. Its PAW file is pslibrary's, regenerated with an added f projector that was set by agreement with VASP.", "The ground state's values with spin–orbit coupling are our DFT code's without it, plus the changes that VASP finds in r²SCAN, since our DFT code can't add it with our PAW files that hold 4f electrons in the core."], "structure": {"cell": {"a": 4.853, "c": 7.733}, "sites": [["Nd", "2a", 0, 0, 0], ["Ag", "2b", "1/3", "2/3", 0.1899], ["Pb", "2b", "1/3", "2/3", 0.7815]], "relaxed_in": "r²SCAN", "starting_structure": "a calculated one from the Materials Project"}, "values": {"plasma_frequency_eV": 1.65, "rms_fermi_velocity_1e5_m_per_s": 4.53, "resistivity_times_mean_free_path_1e-16_ohm_m2": 99.4, "lowest_plasma_frequency_eV": 1.14, "highest_plasma_frequency_eV": 1.85, "resistivity_times_mean_free_path_along_best_axis_1e-16_ohm_m2": 84.6, "resistivity_times_mean_free_path_along_worst_axis_1e-16_ohm_m2": 153}, "ground_state": {"method": "r²SCAN", "program": "our DFT code", "energy_above_hull_meV_per_atom": 0, "magnetic_order_without_4f_moments": "none"}, "notes_on_the_results": {"notes": ["The plasma frequency is 1.85 eV in the ab plane and 1.14 along c, with a root mean square of 1.65. On their own k-mesh, these sums have 0.13 states per eV and atom at the Fermi level.", "The resistivity times λ is 84.6 × 10⁻¹⁶ Ω m² in the ab plane and 153 along c, with a harmonic mean of 99.4."]}, "run_times": {"this_property": ["Our DFT code, r²SCAN single point with band energies, 2 runs (6 atoms, 320 k-points): 19 s (bands at 56 k-points) and 27 s (bands at 120 k-points) on 4 vCPUs (AMD EPYC).", "Our DFT code, r²SCAN single point with band energies, 3 runs (6 atoms, 320 k-points): from 10 s (bands at 320 k-points) to 14 s (bands at 280 k-points) on 16 vCPUs (AMD EPYC), summing to 38 s.", "BoltzTraP2, band interpolation and Boltzmann transport, 3 runs (6 atoms, 4 bands): from 3 s (56 irreducible k-points) to 4 s (280 irreducible k-points) on 4 vCPUs (AMD EPYC), summing to 10 s.", "Together these used 14 vCPU-minutes."]}}